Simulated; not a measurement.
{"property": "adsorption energy", "adsorbate": "GeH4", "adsorbate_name": "germane", "adsorbate_formula": "H4Ge", "surface": "bare bixbyite Y₂O₃(111)", "series": ["Adsorption of the hydrides of Ge, As, Se and Br on bare bixbyite Y₂O₃(111), changing the element", "Adsorption of the compounds MH4 on bare bixbyite Y₂O₃(111), changing the central atom M", "Adsorption of GeH4 on bare oxides, changing the oxide", "Adsorption of GeH4 on bixbyite Y₂O₃(111), changing how the surface is ended"], "definition": "The energy of the slab with one adsorbate, less those of the relaxed clean slab and the free adsorbate, so that a negative one means binding. It has no zero-point, thermal or spin–orbit term.", "method": "Plane-wave PAW DFT, with a dipole correction and Gaussian smearing of 0.01 eV, extrapolated to none. r²SCAN+rVV10 relaxed the slabs at a cutoff of 570 eV with the Γ point. rev-vdW-DF2, RPBE-D3, HSE06-D3 and ωB97M-V are self-consistent single points on those structures, at 510 eV (570 for ωB97M-V). D3 is the dftd3 library's, with zero damping for RPBE and Becke–Johnson damping for HSE06. The free adsorbate is in a box, at Γ. The DFT code's cutoffs are the middle of a smooth edge, and its single points have its search for lower electronic states. The slab's runs have no spin, and that with the adsorbate was tested for a magnetic state.", "slab": "The slab was cut from the bulk crystal, with 3 trilayers, of which the lowest is held. Its back is bare and relaxed. Its cell has 72 O and 48 Y, and one adsorbate on one side, which is 0.52 per nm².", "search": "The learned potential PET-MAD with D3 proposed poses from 80 starts and 48 further moves. DFT took a few steps in 10 trials, and went on to relax 4. The search was for the whole molecule, and didn't look for its reactions, whose products may lie much lower. Starts were put in contact, so a barrier may lie between the gas and a structure here.", "known_errors": "Against 25 measured energies of small molecules on bare MgO, TiO₂ and ZnO, r²SCAN+rVV10 passed our check. It missed them by 0.12 eV on average (20% of their mean), always binding too strongly, and changes between like cases by 0.08 eV (23%). The other methods' errors in the energies were 9% in rev-vdW-DF2, 17% in RPBE-D3, 24% in HSE06-D3 and 19% in ωB97M-V. None of those adsorbates had Ge, so this case counts as unchecked. In 76 adsorptions of molecules on silicon and, less often, its oxide and nitride, mostly weak ones, the mean differences from our values corrected to CCSD(T) were 8% (0.05 eV) for r²SCAN+rVV10, 10% for rev-vdW-DF2, 12% for ωB97M-V, 15% for RPBE-D3 and 17% for HSE06-D3. In 70 random cases, two searches that were at least as thorough as this one differed by over 0.05 eV in five (by up to 1.2 eV, or about 50%), and in a sixth only one of them found a minimum with the molecule whole. So a lower structure is missed in a few per cent or more. In 25 cases, 1.3 to 2 times the area moved the energy by 0.02 eV on average (1%), and 0.19 at most. In 27 cases on nine crystalline faces, a slab half as thick again moved it by 0.01 eV on average (1%) and 0.08 at most, but on rutile TiO₂(110) the thickness moved it by up to 0.3 eV (12%).", "adsorption_energy_eV": {"r²SCAN+rVV10": -0.46, "rev-vdW-DF2": -0.38, "RPBE-D3": -0.42, "HSE06-D3": -0.54, "ωB97M-V": -0.47}, "agreement": "The 5 functionals agree on the sign. They span 0.16 eV, or 35% of r²SCAN+rVV10's value.", "in_r²SCAN+rVV10": {"geometry": {"about": "A bond here is a distance within 0.4 Å of the sum of two covalent radii, or 0.3 Å with H, and a partial one within about 0.7 Å.", "binding": "Its H is near enough to the surface's Y for a long or partial bond.", "bonds_to_the_surface": {"adsorbate H (which had bonds to 1 Ge) to surface Y (which had bonds to 5 O)": {"ang": [2.66], "bond_index_ICOBI": [0.05]}}, "height_of_its_lowest_Ge_over_the_outermost_O_ang": 1.89, "its_most_changed_bonds_free_and_adsorbed_ang": {"Ge–H": [[1.519, 1.53], [1.519, 1.527], [1.52, 1.527], [1.519, 1.513]]}, "largest_move_in_the_slab_but_for_H_ang": {"O": 0.02}, "shortest_distance_to_its_periodic_images_ang": 12.72}, "parts_of_the_energy_eV": {"straining_the_slab": 0.0, "straining_the_adsorbate": 0.0, "joining_the_two_in_those_shapes": -0.46}, "rVV10's_term_within_the_whole_eV": -0.19, "bader_charges_e": {"net_on_the_adsorbate's_atoms": 0.0, "at_its_closest_bonds_before_and_after": {"adsorbate H (which had bonds to 1 Ge)": [-0.33, -0.34], "surface Y (which had bonds to 5 O)": [2.18, 2.17]}}, "dipole_of_the_free_adsorbate_debye": 0.0, "shift_of_the_vacuum_level_on_adsorption_eV": -0.2, "vibrations": {"about": "Harmonic and unscaled. The slab is fixed. Modes against the surface are rough, and those under 100 cm⁻¹ aren't listed.", "free_per_cm": [2177, 2176, 2176, 2163, 942, 941, 822, 820, 820], "adsorbed_per_cm": [2201, 2135, 2127, 2115, 952, 934, 843, 811, 801, 222, 203, 142], "change_of_zero_point_energy_on_adsorption_eV": 0.04}, "other_relaxed_structures": [{"binding": "Its Ge is bonded to 1 Y of the surface.", "closest_bonds": ["adsorbate Ge (which had bonds to 4 H) to surface Y (which had bonds to 5 O), 3.43 Å"], "energy_from_the_same_zero_eV": -0.43}], "structure": {"about": "In Å, from the slab's nearest atom, with z along the outward normal.", "cell_ang": [[14.966, 0.0, 0.0], [-7.483, 12.961, 0.0], [0.0, 0.0, 25.0]], "adsorbate": ["Ge -0.02 2.37 2.80", "H -1.37 2.53 2.11", "H -0.19 2.38 4.30", "H 0.90 3.51 2.37", "H 0.62 1.05 2.36"], "nearest_atoms_of_the_slab": ["Y 0.00 0.00 0.00", "Y 1.99 3.68 -0.13", "Y -2.18 3.45 -0.35", "O 1.95 -0.91 0.58", "O -3.89 2.33 0.45", "O 2.14 5.76 0.45", "O -0.20 4.47 -0.48", "O -1.51 1.41 -0.90", "O 1.53 1.54 -0.74", "O -1.84 -0.77 0.91", "O 3.90 2.68 0.46", "Y 3.53 0.50 0.09", "Y -3.49 0.26 -0.14"]}}, "orbital_levels_from_the_vacuum_eV": {"about": "A thin slab's edges differ from a thick crystal's, and may be those of either face. An empty level within 1.2 eV of the vacuum is left out.", "r²SCAN+rVV10": {"clean_slab_over_the_whole_zone": {"highest_filled": -5.7, "lowest_empty": -2.19}, "free_adsorbate": {"highest_filled": -8.66}, "with_the_adsorbate_on_the_mesh": {"highest_filled": -5.51, "lowest_empty": -1.99, "shares_of_those_on_the_adsorbate": [0.0, 0.06]}}, "HSE06": {"clean_slab_over_the_whole_zone": {"highest_filled": -6.37, "lowest_empty": -1.99}, "free_adsorbate": {"highest_filled": -9.25}, "with_the_adsorbate_on_the_mesh": {"highest_filled": -6.17, "lowest_empty": -1.79, "shares_of_those_on_the_adsorbate": [0.0, 0.08]}}}, "runs_below": "They are those on the slab with its adsorbate, and any that ran out of memory. The references' had like inputs, and are left out with their warnings. The first steps were stopped after six on purpose, which the DFT code can call a failure.", "run_times": ["search for poses with the learned potential PET-MAD-S 1.6.0 and D3 (125 atoms): 1,433 s on 16 vCPUs (AMD EPYC).", "r²SCAN+rVV10 first steps from several poses in the DFT code, 3 runs (125 atoms): 336 to 418 s each on 8 vCPUs (AMD EPYC).", "r²SCAN+rVV10 relaxation, 4 runs (125 atoms): 38 to 192 s each on 8 vCPUs (AMD EPYC).", "r²SCAN+rVV10 forces at displaced structures, for vibrations, in the DFT code (125 atoms): 1,620 s on 8 vCPUs (Intel Xeon).", "run in the DFT code that needed more memory, 4 runs: 171 to 2,041 s each on 8 vCPUs (AMD EPYC, Intel Xeon).", "r²SCAN+rVV10 single point, 3 runs (125 atoms): 116 to 276 s each on 16 vCPUs (AMD EPYC, Intel Xeon).", "rev-vdW-DF2 and RPBE single points (125 atoms): 81 s on 8 vCPUs (AMD EPYC).", "HSE06 single point (125 atoms): 648 s on 8 vCPUs (AMD EPYC).", "ωB97M-V single point (125 atoms): 3,067 s on 16 vCPUs (Intel Xeon)."]}